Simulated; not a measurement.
{"formula": "Hf2Si", "space_group": "I4/mcm", "property": "surface energy and work function", "of": {"face": "(1 0 0)", "termination": "Hf, with Si at 1.03 Å beneath it as cut"}, "method": {"name": "r²SCAN on a slab", "program": "dft", "known_error": "In our r²SCAN tests, work functions were 0.2 eV too low on average and up to 0.7 (37 faces of 16 crystals), and five elements' mean surface energies within 21% of measurement; compounds' are untested."}, "notes": ["The surface stress is rough: in our test on one face of a metal, it went from 0.8 to 1.9 N/m with the mesh and the thickness.", "The cut breaks 35.4 Hf–Hf (3.11 to 3.50 Å) and 23.6 Hf–Si (2.79 Å) bonds per nm², for the two new faces together.", "The slab is bare and stoichiometric. A learned potential (PET-OMat) chose its cut and starting positions, from which r²SCAN relaxed it. A reconstruction may have been missed, and no other thickness was tried.", "The values leave out spin–orbit coupling."], "values": {"surface_energy_J_per_m2": 2.78, "work_function_eV": 2.91, "tensile_surface_stress_averaged_over_directions_N_per_m": 0.8, "outer_atoms_move_out_from_slab_middle_A": {"Hf": -0.15}}, "structure": {"cell": {"a": 6.556, "c": 5.171}, "sites": [["Hf", "8h", 0.1568, 0.6568, 0], ["Si", "4a", 0, 0, 0.25]], "relaxed_in": "r²SCAN", "starting_structure": "a calculated one from the Materials Project", "slab": {"atoms": 30, "thickness_A": 16.4, "surface_cell": {"a": 5.17, "b": 6.56, "gamma": 90.0}}}, "ground_state": {"method": "r²SCAN", "program": "dft", "energy_above_hull_meV_per_atom": 0, "magnetic_order": "none"}, "run_times": {"this_property": ["The learned potential PET-OMat, first guess at the structure, which DFT may not use (6 atoms): 7 s on 4 vCPUs (Intel Xeon).", "The learned potential PET-OMat, screening and relaxations of candidate slabs, 4 runs (at most 112 atoms): from 22 s (1 face) to 67 s (13 faces) on 16 vCPUs, summing to 2.6 min.", "r²SCAN relaxation in a fixed cell, 3 runs (cell with vacuum): from 80 s (18 atoms, 49 k-points, 4 steps) to 7.4 min (24 atoms, 49 k-points, 5 steps) on 16 vCPUs, summing to 11 min.", "r²SCAN single point, 3 runs (cell with vacuum): from 65 s (18 atoms, 121 k-points) to 90 s (24 atoms, 121 k-points) on 16 vCPUs (AMD EPYC), summing to 3.7 min.", "r²SCAN single point, 3 runs (6 atoms): from 61 s (1,694 k-points) to 2.3 min (1,980 k-points) on 4 vCPUs (AMD EPYC), summing to 4.3 min.", "Together these used 4.9 vCPU-hours.", "These runs were for 3 cuts of its faces together."]}}